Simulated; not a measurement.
{"formula": "Mg5Zn2Al", "space_group": "P6_3/mmc", "property": "plasma frequency and Fermi velocity", "method": {"name": "r²SCAN", "program": "The DFT code and BoltzTraP2 26.3.1", "known_error": "In our tests on 28 metals, its plasma frequencies missed the measured ones by 13% in the median and were mostly too high, most of all in the magnets Fe and FeSn, at 1.7 and 2.6 times the measured."}, "notes": ["BoltzTraP2 interpolated the bands from 400 irreducible k-points. The sums over the Fermi surface are at 300 K, without spin–orbit coupling. The plasma frequency is Drude's, unscreened. All electrons are taken to have one mean free path λ, which isn't calculated. Correlations that make electrons heavier are left out."], "structure": {"cell": {"a": 4.654, "c": 17.504}, "sites": [["Mg", "2c", "1/3", "2/3", 0.25], ["Mg", "4e", 0, 0, 0.1542], ["Mg", "4f", "1/3", "2/3", 0.0503], ["Zn", "4f", "1/3", "2/3", 0.6054], ["Al", "2d", "1/3", "2/3", 0.75]], "relaxed_in": "r²SCAN", "starting_structure": "a calculated one from the Alexandria database"}, "values": {"plasma_frequency_eV": 5.19, "rms_fermi_velocity_1e5_m_per_s": 8.48, "resistivity_times_mean_free_path_1e-16_ohm_m2": 16.4, "lowest_plasma_frequency_eV": 4.44, "highest_plasma_frequency_eV": 5.53, "resistivity_times_mean_free_path_along_best_axis_1e-16_ohm_m2": 14.4, "resistivity_times_mean_free_path_along_worst_axis_1e-16_ohm_m2": 22.5}, "ground_state": {"method": "r²SCAN", "program": "dft", "energy_above_hull_meV_per_atom": 88, "magnetic_order": "none"}, "notes_on_the_results": {"notes": ["The plasma frequency is 5.53 eV in the ab plane and 4.44 along c, with a root mean square of 5.19. On their own k-mesh, these sums have 0.29 states per eV and atom at the Fermi level.", "The resistivity times λ is 14.4 × 10⁻¹⁶ Ω m² in the ab plane and 22.5 along c, with a harmonic mean of 16.4."]}, "run_times": {"this_property": ["r²SCAN single point with band energies, 7 runs (16 atoms, 243 k-points): from 7 s (bands at 72 k-points) to 19 s (bands at 320 k-points) on 16 vCPUs (AMD EPYC), summing to 95 s.", "BoltzTraP2, band interpolation and Boltzmann transport, 4 runs (16 atoms): from 11 s (12 bands, 28 irreducible k-points) to 16 s (13 bands, 72 irreducible k-points) on 4 vCPUs (AMD EPYC), summing to 53 s.", "Together these used 29 vCPU-minutes."]}}